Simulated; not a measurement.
{"formula": "Ba2AsF7", "space_group": "C2/c", "property": "lattice thermal conductivity", "of": {"temperature_K": 300}, "method": {"name": "harmonic phonons by finite displacements in r²SCAN", "program": "Our DFT code for the forces and phonopy 4.13 for the interpolation, with our own scripts for the force constants and sums", "known_error": "In our tests of r²SCAN, 11 of 136 crystals with a measured structure had an imaginary mode, and in 7 crystals whose lowest mode was at 20i to 73i cm⁻¹, VASP's lay within 9 cm⁻¹ of it."}, "notes": ["Wavevectors q are in the reciprocal axes of the conventional cell.", "The remaining notes are on the crystal's structure and ground state.", "The gap of a halide in r²SCAN is typically 25 to 35% too narrow, by our tests."], "caution": "Some of these results are doubtful; see the notes after them.", "structure": {"cell": {"a": 13.875, "b": 7.133, "c": 8.829, "beta": 129.64}, "sites": [["Ba", "8f", 0.1944, 0.0449, 0.1006], ["As", "4e", 0, 0.3895, 0.25], ["F", "4e", 0, 0.1363, 0.25], ["F", "8f", 0.0886, 0.344, 0.1452], ["F", "8f", 0.1661, 0.3507, 0.5078], ["F", "8f", 0.1542, 0.1754, 0.7921]], "relaxed_in": "r²SCAN", "starting_structure": "a calculated one from the Alexandria database"}, "values": {"conductivity_W_per_m_K": null}, "ground_state": {"method": "r²SCAN", "program": "our DFT code", "energy_above_hull_meV_per_atom": 50, "magnetic_order": "none"}, "notes_on_the_results": {"notes": ["No conductivity was calculated, since the Boltzmann equation needs every phonon to be real.", "There are imaginary modes at 1 of the 6 wavevectors that were calculated. The lowest calculated mode is 32i cm⁻¹ at the zone-boundary point q = (1, 0, 0). It has 63% of its kinetic energy on Ba and 33% on F. F moves furthest. So the crystal would distort at 0 K, unless zero-point motion prevents it. Heat can make such a structure stable, which harmonic phonons can't show."]}, "run_times": {"this_property": ["Our DFT code, r²SCAN single point, 33 runs (20 atoms, 32 k-points): 22 to 31 s each on 4 vCPUs (AMD EPYC), summing to 14 min.", "Our DFT code, r²SCAN single point, 106 runs (40 atoms, 16 k-points): 9 to 20 s each on 16 vCPUs (AMD EPYC), summing to 25 min.", "Our DFT code, r²SCAN DFPT permittivity and Born charges with their ground state (20 atoms, 36 k-points, further k-points of its own for the field's response): 15 s on 16 vCPUs (AMD EPYC).", "phonopy, phonon spectrum and thermal properties from given force constants (20 atoms): 7 s on 4 vCPUs (AMD EPYC).", "phonopy, phonon density of states from given force constants (20 atoms): 4 s on 4 vCPUs (AMD EPYC).", "Together these used 7.7 vCPU-hours."]}}